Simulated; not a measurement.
{"fragment": "CH3CH2CH3", "formula": "C3H8", "face": "Ni(111)", "about": "Part of a network of reactions for the thermal atomic layer deposition of Ni on itself. The slab was cut from the crystal at rev-vdW-DF2's lattice (a = 3.497 Å), and is 6.1 Å thick, with its lowest 50% of atoms held. It's a magnet in rev-vdW-DF2, with up to 0.7 μB on an atom, and the learned potentials that proposed its structures take no spin. In rev-vdW-DF2's tests of this slab with Cl, CO and an adatom, a finer k-mesh than the energies' moved an energy of adsorption by up to 0.01 eV (0.8%), a wider cell (where the site was the same) by 0.007 eV (0.4%), and more held layers by 0.01 eV (0.6%), where the percentages are of those energies' mean size. r²SCAN+rVV10 makes the clean slab a stronger magnet than rev-vdW-DF2 does (0.81 μB an atom against 0.65), and can stand apart on it: counted from CH₄ and H₂, it puts a C atom 0.48 eV higher, against at most 0.13 on the pure metals without spin.", "method": "Plane-wave PAW DFT. rev-vdW-DF2 made the structures and vibrations, from starts that learned potentials proposed, and r²SCAN+rVV10, optB88-vdW and RPBE are single points on those structures. optB88-vdW is close kin to rev-vdW-DF2, so their agreement shows little, and RPBE has no dispersion, so it binds large fragments too weakly. A star marks what is adsorbed. Each fragment is alone in its cell on a clean face, where a film that grows is crowded and rough. Energies are electronic, with no zero-point energy unless they say so. The slab is Ni64, with its lowest 32 atoms held, in a cell of 0.85 nm² by 25 Å, with a dipole correction. Its k-mesh is 2×2 shifted for structures and 3×3 shifted for energies, which are extrapolated from a Gaussian smearing of 0.2 eV. Each energy had a search for lower electronic states. rev-vdW-DF2's also tested for a magnet, and the other methods have spin only where it found one. Free molecules and solids were relaxed in rev-vdW-DF2 too, in cells and meshes of their own, and each method has one cutoff for them and the slab. Atoms count as bonded within 1.22 times the sum of their covalent radii plus 0.1 Å, and hollows of different stacking aren't told apart. Wavenumbers are with the slab held still, so by the reduced mass the stretch of a bond to one of its atoms is too low, by up to about half where that atom is much the lighter.", "search": "The learned potential PET-MAD relaxed 112 starts, which were made by docking it at random sites. It then tried 64 changes to the lowest. Another learned potential relaxed 144 more starts. DFT relaxed 5 of the proposed structures.", "known_errors": ["Against 9 binding energies of H, O and small molecules on Ru, Rh and Ir, derived from measurements, the mean absolute error was 0.33 eV (29% of the mean size) in rev-vdW-DF2, 0.49 (43%) in r²SCAN+rVV10, 0.33 (29%) in optB88-vdW and 0.29 (25%) in RPBE. In rev-vdW-DF2, all of them were too strong. RPBE's error is mostly that of NH₃ and two alkanes, which it binds too weakly or not at all. In rev-vdW-DF2, 7 differences between them of over 0.2 eV (0.61 on average) were 25% off, and 100% had the right sign. So rev-vdW-DF2 missed our pass mark (0.2 eV and 25%, with differences under 50% off and 85% right in sign). Trends between faces are barely tested. No measured case had a halogen, a precursor or a large ligand, or was on Mo or a compound.", "A random 75 early fragments were searched again, about three times as hard and from another seed. In rev-vdW-DF2 that found a state over 0.1 eV lower (3% of a mean formation energy) in 6 of them, by at most 0.8 eV. The larger ones among them had had about 50 to 65 starts on PET-MAD, where later ones have 112."], "adsorption_energy_eV": {"reaction": "CH3CH2CH3(g) → CH3CH2CH3*", "rev-vdW-DF2": -0.35, "r²SCAN+rVV10": -0.44, "optB88-vdW": -0.44, "RPBE": 0.23, "range": "0.67 eV, 184% of their mean size (0.09 eV without RPBE)", "signs": "differ, but only by RPBE's"}, "formation_energy_eV": {"reaction": "3 CH4(g) → CH3CH2CH3* + 2 H2(g)", "rev-vdW-DF2": 0.98, "r²SCAN+rVV10": 1.06, "optB88-vdW": 0.9, "RPBE": 1.84, "range": "0.94 eV, 79% of their mean size (0.16 eV without RPBE)", "signs": "agree"}, "desorption": {"about": "Whole, by detailed balance with an ideal gas, assuming that every collision sticks with no barrier, on 15 sites a nm². It may react sooner. The adsorbate's atoms vibrate harmonically on a rigid slab, with imaginary modes and those under 50 cm⁻¹ raised to that, which understates the entropy of what is loosely bound.", "°C": [200, 300, 400], "rev-vdW-DF2_zero_point_change_on_adsorbing_eV": -0.01, "free_energy_of_adsorption_at_10_Pa_eV": {"rev-vdW-DF2": [0.71, 0.93, 1.14], "r²SCAN+rVV10": [0.62, 0.84, 1.05], "optB88-vdW": [0.62, 0.84, 1.05]}, "log10_rate_constant_per_s": {"rev-vdW-DF2": [11.7, 12.2, 12.5], "r²SCAN+rVV10": [10.7, 11.4, 11.8], "optB88-vdW": [10.7, 11.4, 11.9], "range": [1.0, 0.8, 0.7]}, "unbound_at_this_structure_or_too_weakly_bound_for_a_rate_in": ["RPBE"]}, "in_rev-vdW-DF2": {"bonded": "no bond to the slab", "bonds_to_the_slab_Å": "none, and the nearest contact is 2.19 Å", "own_bonds_Å": {"C1–C5": 1.52, "C5–C8": 1.52}, "bader_charge_e": -0.03, "bader_charges_e": {"C1": 0.02, "C5": 0.06, "C8": 0.02}, "work_function_eV": {"clean": 5.33, "with_it": 4.96}, "moment_of_the_cell_μB": {"clean": 41.45, "with_it": 41.39}, "largest_move_of_a_slab_atom_Å": 0.02, "wavenumbers_cm-1": "37 45 58 79 83 104 228 280 366 702 862 868 899 1044 1136 1151 1236 1306 1347 1364 1392 1419 1431 1438 1446 2696 2893 2895 2940 2964 2971 2995 2996", "structure_Å": "C1 0.00 0.00 3.43; H2 -0.96 -0.51 3.25; H3 0.34 -0.24 4.45; H4 0.74 -0.43 2.72; C5 -0.12 1.51 3.23; H6 -0.51 1.71 2.20; H7 -0.89 1.92 3.90; C8 1.20 2.24 3.42; H9 1.09 3.33 3.24; H10 1.59 2.10 4.44; H11 1.96 1.86 2.72"}, "run_times": ["a search for a fragment's poses with the learned potential PET-MAD (75 atoms): 459 s on 16 vCPUs (AMD EPYC).", "relaxations with a learned potential, and not DFT (75 atoms): 14 s on one shared H100.", "rev-vdW-DF2 relaxation of a slab, 6 runs (64 to 75 atoms): 78 to 702 s each on 16 vCPUs (AMD EPYC, Intel Xeon).", "rev-vdW-DF2 single point on a slab, with a search for lower electronic states, 3 runs (64 to 75 atoms): 123 to 237 s each on 16 vCPUs (AMD EPYC).", "r²SCAN+rVV10 single point on a slab, with a search for lower electronic states, 2 runs (64 to 75 atoms): 446 to 859 s each on 16 vCPUs (AMD EPYC).", "optB88-vdW single point on a slab, with a search for lower electronic states, 2 runs (64 to 75 atoms): 250 to 463 s each on 16 vCPUs (Intel Xeon).", "RPBE single point on a slab, with a search for lower electronic states, 2 runs (64 to 75 atoms): 187 to 219 s each on 16 vCPUs (Intel Xeon).", "rev-vdW-DF2 force constants of an adsorbate by finite differences in the DFT code, 2 runs (75 atoms): 861 to 1,004 s each on 16 vCPUs (AMD EPYC, Intel Xeon)."]}